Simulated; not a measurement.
{"formula": "CaLaGa", "space_group": "P6_3/mmc", "property": "orbital make-up of the electronic states", "method": {"name": "r²SCAN, with Löwdin's projections of the states", "program": "our DFT code", "known_error": "In our tests on 61 crystals, our DFT code and VASP agreed within 0.05 eV on a centre and 1 point on a share nine times in ten, but another choice of orbitals often changes a share by 10 to 60% of itself, and typically moves a centre by 0.1 eV, or by 0.3 for an early metal's d and 0.7 for a metal's p."}, "notes": ["Our DFT code projects the states on free atoms' orbitals, made orthogonal by Löwdin's method, and our own script averages over energy, so counts and shares are approximate.", "A shell's centre is the mean energy of the middle 80% of its filled states, over all its element's atoms, and its marks are the means around their 10% and 90% points. Its count includes its share of the bonds, so a formally empty shell has one too.", "Energies are from the Fermi level, and states are counted down to −12 eV, or −17 for La 5d, Ga 4s and Ga 4p. A shell may have gaps between its marks, so its centre is a mean and needn't be a level. Weight in a distant band can pull a mark far out, and the centre too.", "Densities of states are of both spins, and are converged to about 5%, except beside narrow peaks and in dips. Those at the Fermi level are averaged over about 0.1 eV, so beside a steep edge they take in its tail.", "The rest of the states lies in shells that aren't named, such as most elements' outer s, or in no orbital, as between the atoms. Most metals' empty p shells aren't projected on, so their neighbours' counts and shares take in part of that weight.", "The empty d shell of Ca is projected on for the shares, and not for the counts.", "The d shells of Ca and La are wide enough to take in part of the neighbours' states, so their weight in the filled states and at the Fermi level can be too high.", "The f shell of La is empty in the free atom, so its count is mixed in from other states, and its weight in the filled states and at the Fermi level depends much on the projection."], "caution": "The crystal's structure or ground state is in some doubt; see the notes after the results.", "values": {"filled_shells": {"La 5d": {"electrons_per_atom": 2.5, "centre_eV": -1.45, "lower_mark_eV": -4.7, "upper_mark_eV": -0.5}, "La 4f": {"electrons_per_atom": 0.1, "centre_eV": -0.84, "lower_mark_eV": -2.9, "upper_mark_eV": -0.3}, "Ga 4s": {"electrons_per_atom": 1.3, "centre_eV": -5.65, "lower_mark_eV": -6.1, "upper_mark_eV": -5.0}, "Ga 4p": {"electrons_per_atom": 2.6, "centre_eV": -1.19, "lower_mark_eV": -2.3, "upper_mark_eV": -0.5}}, "states_at_the_fermi_level_per_eV_per_atom": 0.11, "mean_states_per_eV_per_atom_in_ranges_from_the_fermi_level": {"−1.5 to 0 eV": 0.92, "−0.3 to 0 eV": 0.19, "0 to 0.3 eV": 0.28, "0 to 1.5 eV": 0.85}, "shares_at_the_fermi_level_percent": {"La 5d": 45, "Ga 4p": 26, "Ca 3d": 16, "La 4f": 6, "Ga 4s": 1, "the rest": 6}, "states_at_the_fermi_level_per_eV_per_atom_of_its_element": {"Ca 3d": 0.052, "La 5d": 0.15, "La 4f": 0.019, "Ga 4s": 0.003, "Ga 4p": 0.086}}, "structure": {"cell": {"a": 5.364, "c": 6.94}, "sites": [["Ca", "2a", 0, 0, 0], ["La", "2c", "1/3", "2/3", 0.25], ["Ga", "2d", "1/3", "2/3", 0.75]], "relaxed_in": "r²SCAN", "starting_structure": "a calculated one from the Alexandria database"}, "ground_state": {"method": "r²SCAN", "program": "our DFT code", "energy_above_hull_meV_per_atom": 0, "magnetic_order": "none"}, "notes_on_the_results": {"notes": ["Within 1.5 eV of the Fermi level the density of states, per eV and atom and averaged over about 0.1 eV, is highest (1.94) at the upper end of that range. Within 1.5 eV of the Fermi level it is lowest (0.090) at −0.05 eV.", "The remaining notes are on the crystal's structure and ground state.", "The ground state's bands, in r²SCAN, touch or overlap only slightly, and that functional can close a real gap."]}, "run_times": {"this_property": ["Our DFT code, r²SCAN single point with density of states, 2 runs (6 atoms, 320 k-points, 1,960-point k-mesh for the density of states): 27 s each on 4 vCPUs (AMD EPYC).", "Of these, the runs added for the analysis of the shells (methods run: r²SCAN) used 1.8 vCPU-minutes.", "Of these, the runs added for the analysis of the Fermi level (methods run: r²SCAN) used 1.8 vCPU-minutes.", "A calculation may also rest on runs that weren't added for it."]}}